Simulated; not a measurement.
{"formula": "Ca(VO)2(PO4)2", "space_group": "Fdd2", "property": "magnetic ordering temperature, exchange couplings and magnons", "method": {"name": "r²SCAN+U (U = 1 eV on V) fit to collinear orders' energies, with a classical Monte Carlo", "program": "The DFT code and UppASD 6.0.2", "known_error": "On oxides and fluorides with a U it was mostly too low, and came within a quarter of the measured ordering temperature for 7 of 9 in our first test but only 1 of 11 in a second, where it gave 0.1 to 2 times the measured one, and it was far too high for a ferromagnetic iodide."}, "notes": ["These values belong to the calculated collinear order, which may well not be the real one, and another order would have others.", "The couplings are from the energies of collinear orders, with the relaxed crystal held. 20 runs were made, in cells of up to 60 atoms. The k-meshes have 16 to 32 points.", "The model leaves out anisotropy, which can hold a collinear order against a small gain.", "The Curie–Weiss temperature is much rougher than an ordering temperature, and can have the wrong sign where couplings compete.", "A coupling's neighbours are the number of such pairs that an atom of its first site has, on average.", "With the same couplings, quantum spins S would have mean-field and Curie–Weiss temperatures (S + 1)/S times as large as these classical ones.", "With a U the couplings and magnons may still be too strong. Classical spins order too low, which can hide that in the temperature.", "The remaining notes are on the crystal's structure and ground state.", "r²SCAN+U can choose the wrong magnetic order, or give one to a crystal that really has none.", "A U can give moments to a compound with one d electron that really has none, as it does the metal SrVO₃, and VO₂, whose ions really pair."], "caution": "Some of these results are doubtful; see the notes after them.", "structure": {"cell": {"a": 11.669, "b": 15.823, "c": 7.208}, "sites": [["Ca", "8a", 0, 0, 0], ["V", "16b", 0.1112, 0.1186, 0.6063], ["P", "16b", 0.0004, 0.2077, 0.995], ["O", "16b", 0.0007, 0.0831, 0.4929], ["O", "16b", 0.0115, 0.1481, 0.8285], ["O", "16b", 0.0136, 0.3493, 0.6661], ["O", "16b", 0.1049, 0.2338, 0.4774], ["O", "16b", 0.108, 0.264, 0.012]], "relaxed_in": "r²SCAN+U (U = 1 eV on V)", "starting_structure": "a measured one from the Crystallography Open Database"}, "values": {"curie_temperature_K": null, "mean_field_temperature_K": null, "curie_weiss_temperature_K": 8.3, "model_keeps_the_order": false, "magnon_bandwidth_meV": null, "mean_spins_with_what_they_induce_μB": {"V": 1.0}, "chief_couplings": [{"pair": "V–V", "distance_Å": 3.43, "neighbours": 2, "J_meV": 1.05}, {"pair": "V–V", "distance_Å": 4.36, "neighbours": 2, "J_meV": -0.13}, {"pair": "V–V", "distance_Å": 4.56, "neighbours": 1, "J_meV": -0.09}, {"pair": "V–V", "distance_Å": 6.08, "neighbours": 2, "J_meV": 0.15}, {"pair": "V–V", "distance_Å": 6.13, "neighbours": 2, "J_meV": 0.08}, {"pair": "V–V", "distance_Å": 6.15, "neighbours": 2, "J_meV": -0.11}, {"pair": "V–V", "distance_Å": 6.86, "neighbours": 2, "J_meV": 0.04}, {"pair": "V–V", "distance_Å": 7.02, "neighbours": 2, "J_meV": 0.01}]}, "measured": ["The measured magnetic order is antiferromagnetic, down to 0.4 K, from specific heat in varied fields, on a polycrystal (Nath et al., arXiv:0804.4667, 2008).", "The measured Néel temperature is 1.5 K, by specific heat, on a polycrystal (Nath et al., arXiv:0804.4667, 2008).", "A real order can be non-collinear, or repeat over a longer distance than any of the few arrangements that are calculated."], "ground_state": {"method": "r²SCAN+U", "program": "dft", "energy_above_hull_meV_per_atom": 0, "magnetic_order": "ferromagnetic", "kind_of_order_is_decided_in_this_method": false}, "notes_on_the_results": {"notes": ["They are fitted to E = −Σ J e·e over pairs of unit vectors, so a positive J favours parallel spins. There are 12 couplings, out to 7.2 Å, which take in those of longer bonds. Of the couplings, 4 are too small to tell from none, and taken as none. The fit misses the energies by 0.01 meV per spin, where those energies span 2.3 meV per spin. With only 7 of the couplings it misses by 0.03, so the others may be standing in for something else, and the results are rough.", "All of one atom's couplings add up to: V +2.14 meV.", "Cooled in UppASD, the model ends in a spiral or canted state, 0.13 meV per spin below this order. That gain is 11.2% of the cooled state's energy. In that state the V–V pairs at 6.08 Å that are parallel in this order have a mean cosine of +0.01, and the V–V pairs at 6.15 Å that are parallel in this order have a mean cosine of −0.94.", "In a classical Monte Carlo (UppASD) the cooled state orders at 2.0 K, against 9.4 K in mean field. Since that state isn't the collinear order that was calculated, neither of its temperatures is given as a value.", "The remaining notes are on the crystal's structure and ground state.", "The magnetic order is undecided, since the lowest states are too close to rank with confidence.", "The gap depends on the order: in r²SCAN+U and on the same k-points, another state, with opposed spins and no net moment, has a gap that is 0.09 eV wider."]}, "run_times": {"this_property": ["r²SCAN+U single point, 19 runs (spin-polarised): from 31 s (30 atoms, 32 k-points) to 1.9 min (60 atoms, 18 k-points) on 16 vCPUs (AMD EPYC), summing to 21 min.", "r²SCAN+U single point (30 atoms, 32 k-points, spin-polarised): 53 s on 4 vCPUs (AMD EPYC).", "UppASD, classical Heisenberg Monte Carlo temperature scan with the model's ground state (4 spins and 30 couplings per cell, supercells of some thousands of spins): 43 s on 16 vCPUs (AMD EPYC).", "Together these used 5.9 vCPU-hours."]}}